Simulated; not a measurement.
{"formula": "Na3CuAs3", "space_group": "C2/m", "property": "optical response and colour of a metal", "method": {"name": "r²SCAN", "program": "dft", "known_error": "In our tests on 21 metals, its reflectance near 633 nm missed the measured one by 4 percentage points in the median, but by 19 to 28 in copper, TiN and AuAl₂, and in an earlier test by 38 in VN."}, "notes": ["The spectrum is that of independent particles, without local fields or spin–orbit coupling. The free electrons' damping isn't calculated, but taken as 0.1 eV. The transitions between bands are smeared by 0.1 eV, and their lifetimes, which would smooth peaks and dips, are left out.", "A reflectance is a flat surface's at normal incidence, and the colour is that of its mirror reflection in daylight. They and ε are means over polarisations. The film is free-standing and has that mean ε, and the sunlight is AM1.5G. The sphere is far smaller than the wavelength, and a value for a range is a mean over photon energy. The dip is the lowest clear local minimum from 390 to 750 nm, and its place is only rough.", "The lowest plasmon is taken as the first energy at which ε₁ rises through zero with an ε₂ under 2, or under 5 if that zero is sharp. The strongest peak of energy loss can lie far higher. Over 8 eV ε₁ often grazes zero, so the plasmon can be many eV wide, and another zero could have counted. Its energy hasn't been tested against measurement."], "values": {"unscreened_plasma_energy_of_free_electrons_eV": 2.65, "least_unscreened_plasma_energy_over_polarisations_eV": 1.96, "polarisation_of_plasmon_and_onset": "in the direction in which the crystal conducts best", "lowest_plasmon_eV": 14.58, "interband_onset_eV": null, "reflectance_percent": {"450 nm": 30, "550 nm": 28, "633 nm": 33, "650 nm": 32}, "permittivity_at_633_nm": {"ε1": 8.7, "ε2": 8.4}, "dip_in_reflectance": {"wavelength_nm": 530, "reflectance_percent": 27}, "interband_ε2": {"0.5 eV": 15, "0.75 eV": 9.4, "1 eV": 4.3, "1.25 eV": 2.7, "1.5 eV": 3.8, "2 eV": 8.9, "3 eV": 9.3, "5 eV": 8.8}, "colour_CIELAB": {"L*": 62, "a*": 5, "b*": 0, "C*": 5}, "sunlight_absorbed_by_an_opaque_piece_percent": 66, "daylight_through_a_10_nm_film_percent": 48, "width_of_hyperbolic_range_eV": 0.18, "absorption_of_a_small_sphere_in_water_um2_per_um3": {"400 to 700 nm": 12, "700 to 1350 nm": 11}, "mean_interband_ε2_from_800_to_2500_nm": 6.1}, "structure": {"cell": {"a": 10.496, "b": 4.379, "c": 13.569, "beta": 111.62}, "sites": [["Na", "4i", 0.0227, 0, 0.3749], ["Na", "4i", 0.0991, 0, 0.918], ["Na", "4i", 0.251, 0, 0.2299], ["Cu", "4i", 0.2556, 0, 0.5951], ["As", "4i", 0.371, 0, 0.4617], ["As", "4i", 0.3907, 0, 0.9231], ["As", "4i", 0.4504, 0, 0.7648]], "relaxed_in": "r²SCAN", "starting_structure": "a calculated one from the Alexandria database"}, "ground_state": {"method": "r²SCAN", "program": "dft", "energy_above_hull_meV_per_atom": 20, "magnetic_order": "none"}, "notes_on_the_results": {"notes": ["The free electrons' plasma energy is 2.65 eV (3.4 along b, 2.4 at 36° from a and 2.0 at 14° from c). The plasmon is given for light polarised in the direction in which the crystal conducts best. That polarisation's ε₁ first rises through zero at 1.35 eV, but with an ε₂ of 2.3 that is too damped to count as a plasmon. With such a loss a zero counts only if its width is under a fifth of its energy, and this one's width is 0.37 eV. The lowest zero that is sharp, or has little loss, is the plasmon at 14.58 eV.", "Up to 8 eV, the mean ε₂ of the transitions between bands has local peaks of 9.4 at 2.1 eV, 9.2 at 3.0 eV and 8.7 at 5.0 eV. For light polarised in the direction in which the crystal conducts best, the ε₂ of the transitions between bands is already over 1 at 0.3 eV, the lowest energy that is looked at, so no onset is given. A clear window, in which it stays under 1 just above the plasmon, is looked for only where the plasmon lies under 5 eV.", "At 633 nm, by axis, ε is 4.1 + 4.6i along b, 9.9 + 8.7i nearly perpendicular to the bc plane and 12 + 12i at 5° from c. Depending on the polarisation, the reflectance runs from 23 to 40%, a contrast of 18 points by the unrounded values.", "Between 0.5 and 5 eV, a small sphere of it in water absorbs with its most prominent peak at 1.13 eV, where its cross-section for each volume is 23 μm² per μm³ and ε is −3.6 + 2.4i for the polarisation that absorbs most. By 5 eV that cross-section has risen further, to 41. The sphere's plasmon needs ε₁ near −3.5 and a small ε₂.", "From 1.01 eV to 1.19 eV the crystal is hyperbolic: ε₁ is negative for one polarisation and positive for another, and in both larger in size than ε₂. The loss matters least at 1.12 eV, where ε is −3.9 + 2.4i along b and 6.5 + 4.2i at 25° from c. Its lower end is set by the positive ε₁, and just beyond it ε is 5.5 + 5.6i at 33° from c. Its upper end is set by the negative ε₁, and just beyond it ε is −2.2 + 2.4i along b."]}, "run_times": {"this_property": ["r²SCAN single point with independent-particle optics (14 atoms, 240 k-points, 120-point k-mesh for the optics, 175 bands, k·p interpolation between the k-points): 78 s on 16 vCPUs (Intel Xeon)."]}}